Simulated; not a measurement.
{"formula": "CsZnFe2Cl8", "space_group": "C2/m", "property": "relaxed structure and formation energy", "method": {"name": "r²SCAN+U+rVV10 (U = 2.5 eV on Fe)", "program": "dft", "known_error": "On oxides and halides with a U in our tests, it missed measured formation enthalpies by 0.03 eV per atom and volumes by 2% on average. Its competing phases and elements may have used any of our builds. Put on one zero, their energies agreed within 0.13 meV per atom in nine of ten, but about one magnetic run in fifty ended in another state."}, "notes": ["A learned potential took the relaxation's first steps, and DFT finished it. No distortion of lower symmetry was looked for, except any that an order of spins or orbitals brings, so the crystal may be unstable against one.", "The hull is built from a list of measured and predicted phases of these elements, in the same method. Most of those were relaxed by a learned potential and then loosely by DFT, which in a few left the potential's cell as it was.", "The energies of the metals with a U, and of O₂, F₂ and Cl₂, each have a shift that is fitted to measured formation enthalpies.", "The states at the Fermi level are averaged over about 0.1 eV.", "A label such as Cl1 counts that element's sites, in the structure's order.", "The formation energy is relative to bcc Cs, hcp Zn, Fe's fitted energy and Cl₂'s fitted energy.", "Our list of phases has no other structure of this formula, so none was compared.", "r²SCAN+U+rVV10 can choose the wrong magnetic order, or give one to a crystal that really has none."], "caution": "Some of these results are doubtful; see the notes after them.", "structure": {"cell": {"a": 10.184, "b": 6.981, "c": 9.43, "beta": 101.82}, "sites": [["Cs", "2a", 0, 0, 0], ["Zn", "2c", 0, 0, 0.5], ["Fe", "4i", 0.3971, 0, 0.6995], ["Cl", "4i", 0.2356, 0, 0.494], ["Cl", "4i", 0.3267, 0, 0.9073], ["Cl", "8j", 0.0384, 0.2473, 0.6924]], "relaxed_in": "r²SCAN+U+rVV10 (U = 2.5 eV on Fe)", "before_relaxation": {"source": "a calculated one from the Alexandria database", "space_group": "C2/m", "cell": {"a": 10.47, "b": 7.111, "c": 9.971, "beta": 98.4}, "sites": [["Cs", "2a", 0, 0, 0], ["Zn", "2c", 0, 0, 0.5], ["Fe", "4i", 0.3865, 0, 0.6943], ["Cl", "4i", 0.2349, 0, 0.5092], ["Cl", "4i", 0.322, 0, 0.8962], ["Cl", "8j", 0.0174, 0.2456, 0.6853]]}}, "values": {"formation_energy_eV_per_atom": -1.317, "energy_above_hull_meV_per_atom": 101, "band_gap_eV": 0.0, "states_at_fermi_level_per_eV_per_atom": 0.64, "unenhanced_sommerfeld_coefficient_mJ_per_K2_per_mol_of_atoms": 1.5, "density_g_per_cm3": 3.0, "volume_Å3_per_atom": 27.34, "magnetic_order": "ferromagnetic", "kind_of_order_is_decided_in_this_method": false, "net_moment_μB_per_formula_unit": 9.0, "dimensions_of_bonding": 3, "is_polar": false, "nearest_neighbours_Å": {"Fe–Cl": 2.22, "Zn–Cl": 2.41, "Cs–Cl": 3.47}, "neighbours": {"Cs": "10 Cl (4 at 3.47, 2 at 3.61 and 4 at 3.93 Å)", "Zn": "6 Cl (2 at 2.41 and 4 at 2.48 Å) [ZnCl₆ octahedron]", "Fe": "4 Cl (1 at 2.22, 1 at 2.27 and 2 at 2.29 Å) [FeCl₄ tetrahedron, angles 101 to 116°]", "Cl1": "1 Fe at 2.27 Å and 1 Zn at 2.41 Å (Fe–Cl–Zn 122°)", "Cl2": "1 Fe at 2.22 Å and 3 Cs (1 at 3.61 and 2 at 3.93 Å)", "Cl3": "1 Fe at 2.29 Å, 1 Zn at 2.48 Å (Fe–Cl–Zn 124°) and 1 Cs at 3.47 Å"}, "lowest_mixture_of_other_formulas": [{"formula": "Cs3Fe2Cl9", "space_group": "P6_3/mmc", "share_of_atoms": 0.389, "formation_energy_eV_per_atom": -1.696, "structure_is_from": "the Materials Project"}, {"formula": "FeCl2", "space_group": "C2/m", "share_of_atoms": 0.25, "formation_energy_eV_per_atom": -1.217, "structure_is_from": "the Materials Project"}, {"formula": "ZnCl2", "space_group": "P4_2/nmc", "share_of_atoms": 0.25, "formation_energy_eV_per_atom": -1.349, "structure_is_from": "the Materials Project"}, {"formula": "FeCl3", "space_group": "R-3", "share_of_atoms": 0.111, "formation_energy_eV_per_atom": -1.054, "structure_is_from": "the Materials Project"}], "energy_above_that_mixture_meV_per_atom": 101}, "notes_on_the_results": {"notes": ["Through its 6 Cl, Zn shares corners with 6 Fe. Through its 4 Cl, Fe shares corners with 3 Zn. That count leaves out Cs.", "The magnetic order is undecided, since the lowest states are too close to rank with confidence.", "Occupations of the d shells' natural orbitals, out of 1 for each spin, with U = 2.5 eV on Fe: Fe, majority 1.00 × 4, 0.99 and minority 0.61, 0.16, 0.15, 0.12, 0.07.", "The electrons with a U may settle in several states, and this is the lowest that a search found in this cell.", "Its Fermi level lies about 0.1 eV above a gap of about 1.2 eV, with 1 electron between them for every 12 atoms, and about 0.1 eV below a gap of about 1.4 eV, with 1 hole between them for every 12 atoms.", "The crystal comes out as a metal with its U, which suits insulators: a U favours moments, and an order of charges or orbitals that would open a gap can be missed."]}, "run_times": {"relaxation_and_ground_state": ["The learned potential PET-OMat, first guess at the structure, which DFT may not use (12 atoms): 12 s on 4 vCPUs (Intel Xeon).", "r²SCAN+U+rVV10 single point, 6 runs (12 atoms): from 17 s (18 k-points, spin-polarised, light settings) to 25 s (30 k-points, spin-polarised) on 4 vCPUs (Intel Xeon), summing to 2.2 min.", "r²SCAN+U+rVV10 single point, 25 runs (spin-polarised): from 5 s (12 atoms, 63 k-points, light settings) to 84 s (24 atoms, 144 k-points) on 16 vCPUs, summing to 8.6 min.", "r²SCAN+U+rVV10 search for the lowest filling of the orbitals, 2 runs (12 atoms, 9 k-points, spin-polarised, light settings): 35 s to 4.5 min each on 4 vCPUs (Intel Xeon).", "r²SCAN+U+rVV10 relaxation, 2 runs (12 atoms, spin-polarised): 17 s (108 k-points, 7 steps) and 39 s (120 k-points, 2 steps) on 16 vCPUs.", "r²SCAN+U+rVV10 single point (48 atoms, 16 k-points, spin-polarised, light settings): 21 min on 16 vCPUs (Intel Xeon).", "r²SCAN+U+rVV10 single point with band energies, 2 runs (12 atoms, 288 k-points, spin-polarised): 56 s (bands at 5 k-points) and 64 s (bands at 232 k-points) on 16 vCPUs (Intel Xeon).", "Together these used 9.2 vCPU-hours."]}}